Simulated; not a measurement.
{"formula": "LaPdPO", "space_group": "P4/nmm", "property": "plasma frequency and Fermi velocity", "method": {"name": "r²SCAN", "program": "The DFT code and BoltzTraP2 26.3.1", "known_error": "In our tests on 28 metals, its plasma frequencies missed the measured ones by 13% in the median and were mostly too high, most of all in the magnets Fe and FeSn, at 1.7 and 2.6 times the measured."}, "notes": ["BoltzTraP2 interpolated the bands from 354 irreducible k-points. The sums over the Fermi surface are at 300 K, without spin–orbit coupling. The plasma frequency is Drude's, unscreened. All electrons are taken to have one mean free path λ, which isn't calculated. Correlations that make electrons heavier are left out."], "values": {"plasma_frequency_eV": 4.08, "rms_fermi_velocity_1e5_m_per_s": 5.8, "resistivity_times_mean_free_path_1e-16_ohm_m2": 17.2, "lowest_plasma_frequency_eV": 0.46, "highest_plasma_frequency_eV": 4.98, "resistivity_times_mean_free_path_along_best_axis_1e-16_ohm_m2": 11.5, "resistivity_times_mean_free_path_along_worst_axis_1e-16_ohm_m2": null}, "structure": {"origin_choice": 2, "cell": {"a": 4.163, "c": 8.285}, "sites": [["La", "2c", 0.25, 0.25, 0.3577], ["Pd", "2a", 0.75, 0.25, 0], ["P", "2c", 0.25, 0.25, 0.8559], ["O", "2b", 0.75, 0.25, 0.5]], "relaxed_in": "r²SCAN", "starting_structure": "a calculated one from the Open Quantum Materials Database"}, "ground_state": {"method": "r²SCAN", "program": "dft", "energy_above_hull_meV_per_atom": 15, "magnetic_order": "none"}, "notes_on_the_results": {"notes": ["The plasma frequency is 4.98 eV in the ab plane and 0.46 along c, with a root mean square of 4.08. On their own k-mesh, these sums have 0.34 states per eV and atom at the Fermi level.", "The resistivity times λ is 11.5 × 10⁻¹⁶ Ω m² in the ab plane and 1200 along c, with a harmonic mean of 17.2. A product of over 999 isn't given as a value, since it is only rough, and the k-mesh's noise can make it far too low."]}, "run_times": {"this_property": ["r²SCAN single point with band energies, 2 runs (8 atoms, 294 k-points): 15 s (bands at 65 k-points) and 16 s (bands at 147 k-points) on 4 vCPUs (AMD EPYC).", "r²SCAN single point with band energies, 3 runs (8 atoms, 294 k-points): from 9 s (bands at 354 k-points) to 11 s (bands at 320 k-points) on 16 vCPUs (AMD EPYC), summing to 30 s.", "BoltzTraP2, band interpolation and Boltzmann transport, 3 runs (8 atoms, 4 bands): from 4 s (65 irreducible k-points) to 4 s (354 irreducible k-points) on 4 vCPUs (AMD EPYC), summing to 12 s.", "Together these used 11 vCPU-minutes."]}}